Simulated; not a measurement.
{"series": "The resistance of the Σ61 (11 1 0)[001] symmetric tilt boundary in cubic conductors", "what_changes": "the conductor, and with it any crystal structure and the boundary's lowest form, such as which element lies on its plane", "about": "These values are gathered from the members' own records, and the series may have further members that aren't given here. A pair of members is compared in the methods that have both. The methods disagree on it if two put it in opposite orders, each by more than any stated margin, and it's otherwise too close to tell if one is within that margin. Signs are counted likewise. A percentage is null where the mean size is within the margin. Agreement between methods doesn't show that they're right.", "quantities": [{"quantity": "the specific resistance at 300 K, in fΩ m²", "methods_and_checks": [{"for": ["Mo (bcc)"], "about": "Landauer transmission from plane-wave DFT, in r²SCAN, PBEsol and LAK (the meta-GGA of Lebeda, Aschebrock and Kümmel), across one flat, ordered boundary that r²SCAN relaxed from potentials' proposals. The resistance leaves out the perfect crystals' ballistic one. This method missed its lab check. As a share of what measured polycrystals show for each boundary crossed, which is itself uncertain by up to twofold, the median resistance of clean coincidence boundaries was about 90% in Al, 20% in Cu and 20% in Ni. Against less certain measurements it was about 50% in Au and 80% in Mo. Aluminium's coherent twin resisted 9 times as much as in its one measurement, in each of two programs. Earlier studies by this method missed too, as real boundaries in bulk metals resisted more than the calculated ones."}, {"for": ["Ta (bcc)", "W (bcc)"], "about": "Landauer transmission from plane-wave DFT, in r²SCAN, PBEsol, LAK (the meta-GGA of Lebeda, Aschebrock and Kümmel) and PBEsol+SOC (with spin–orbit coupling), across one flat, ordered boundary that r²SCAN relaxed from potentials' proposals. The resistance leaves out the perfect crystals' ballistic one. This method missed its lab check. As a share of what measured polycrystals show for each boundary crossed, which is itself uncertain by up to twofold, the median resistance of clean coincidence boundaries was about 90% in Al, 20% in Cu and 20% in Ni. Against less certain measurements it was about 50% in Au and 80% in Mo. Aluminium's coherent twin resisted 9 times as much as in its one measurement, in each of two programs. Earlier studies by this method missed too, as real boundaries in bulk metals resisted more than the calculated ones."}], "members": [{"member": "Mo (bcc)", "note": "In r²SCAN: the program didn't reach its target for the k-points. In the transmission's longer slab r²SCAN leaves a force of 0.14 eV/Å on a relaxed atom.", "r²SCAN": 0.321, "PBEsol": 0.306, "LAK": 0.339}, {"member": "Ta (bcc)", "r²SCAN": 0.324, "PBEsol": 0.303, "LAK": 0.344, "PBEsol+SOC": 0.31}, {"member": "W (bcc)", "note": "In the transmission's longer slab r²SCAN leaves a force of 0.13 eV/Å on a relaxed atom.", "r²SCAN": 0.47, "PBEsol": 0.44, "LAK": 0.53, "PBEsol+SOC": 0.559}], "agreement": {"margin": 0.02, "all methods": {"on_each_member's_sign": {"agree": 3, "disagree": 0}, "on_each_pair's_order": {"agree": 2, "disagree": 0, "too_close_to_tell": 1}}, "PBEsol against r²SCAN": {"on_each_member's_sign": {"agree": 3, "disagree": 0}, "on_each_pair's_order": {"agree": 2, "disagree": 0, "too_close_to_tell": 1}, "mean_difference": -0.022, "mean_absolute_difference_as_percent_of_the_mean_size": 5.9, "mean_absolute_difference_in_changes_between_members_as_percent_of_their_mean_size": 10.1}, "LAK against r²SCAN": {"on_each_member's_sign": {"agree": 3, "disagree": 0}, "on_each_pair's_order": {"agree": 2, "disagree": 0, "too_close_to_tell": 1}, "mean_difference": 0.0327, "mean_absolute_difference_as_percent_of_the_mean_size": 8.8, "mean_absolute_difference_in_changes_between_members_as_percent_of_their_mean_size": 28.2}, "PBEsol+SOC against r²SCAN": {"on_each_member's_sign": {"agree": 2, "disagree": 0}, "on_each_pair's_order": {"agree": 1, "disagree": 0}, "mean_difference": 0.0375, "mean_absolute_difference_as_percent_of_the_mean_size": 13.0, "mean_absolute_difference_in_changes_between_members_as_percent_of_their_mean_size": 70.5}}}]}